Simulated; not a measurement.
{"formula": "RbMgPdCl6", "space_group": "C2", "property": "refractive index and optical absorption", "method": {"name": "r²SCAN+rVV10 by independent particles, moved to HSE06's gap, without excitons, local fields, phonons or spin–orbit coupling", "program": "dft", "known_error": "We have no test on magnets, and in our tests on 54 other crystals with direct gaps over 1.2 eV, it missed the refractive index measured below the gap by 3% on average."}, "notes": ["The onsets share the error of HSE06's gap. In our one test on a magnet of a 4d or 5d metal HSE06's gap was about 2 eV wider than the measured one, and in 44 magnetic insulators of 3d metals it missed by 0.7 eV on average.", "Coordinates of k are in the reciprocal axes of the conventional cell.", "The remaining notes are on the crystal's structure and ground state.", "Without a U, the gap in r²SCAN+rVV10 of a compound with moments on an open d shell can be several times too narrow.", "r²SCAN+rVV10 can choose the wrong magnetic order, or give one to a crystal that really has none."], "caution": "Some of these results are doubtful; see the notes after them.", "values": {"refractive_index_at_long_wavelengths": 1.87, "electronic_permittivity": 3.49, "refractive_index_at_589_nm": 1.9, "refractive_index_at_589_nm_by_polarisation": {"at 26° from a": 1.87, "at 28° from c": 1.9, "along b": 1.94}, "birefringence_at_long_wavelengths": 0.104, "birefringence_at_589_nm": 0.072, "abbe_number": null, "onset_of_direct_absorption_at_1_per_μm_eV": 1.89, "onset_above_band_gap_eV": 0.06, "onset_of_direct_absorption_at_10_per_μm_eV": 3.06, "direct_absorption_at_589_nm_per_μm": 0.12, "efficiency_of_an_ideal_solar_cell_0.5_μm_thick_by_direct_absorption_percent": 8.2}, "structure": {"cell": {"a": 6.457, "b": 10.68, "c": 7.342, "beta": 92.25}, "sites": [["Rb", "2a", 0, 0, 0], ["Mg", "2b", 0, 0.6678, 0.5], ["Pd", "2b", 0, 0.3259, 0.5], ["Cl", "4c", 0.1386, 0.4854, 0.6846], ["Cl", "4c", 0.1756, 0.175, 0.6803], ["Cl", "4c", 0.1869, 0.8091, 0.7073]], "relaxed_in": "r²SCAN+rVV10", "starting_structure": "a calculated one from the Alexandria database"}, "ground_state": {"method": "r²SCAN+rVV10", "program": "dft", "energy_above_hull_meV_per_atom": 73, "magnetic_order": "ferromagnetic", "kind_of_order_is_decided_in_this_method": false}, "notes_on_the_results": {"notes": ["Every transition is moved up by 1.08 eV, which makes the least direct gap 1.87 eV, as in HSE06. The band gap in HSE06 is 1.83 eV, and without phonons nothing is absorbed between the two.", "The transition across r²SCAN+rVV10's least direct gap, at a point near k = (0.01, 0.57, 0.49), is weak: its Kane energy 2|p|²/m is 0.02 eV, as a mean over polarisations. No transition at that point up to 3.0 eV higher has a mean Kane energy of 1 eV.", "Some polarisation reaches 1 per μm at 1.87 eV, and at 1.98 eV all of them do, a spread of 0.11 eV. The first polarisation lies at 7° from a and the last along c, 81° apart.", "Up to 9 eV, the mean ε₂, smoothed by 0.1 eV, has peaks of 2.9 at 3.9 eV, 2.6 at 4.3 eV and 3.6 at 5.4 eV.", "Light of 589 nm lies above the direct gap, so the index there is the real part of a complex one, which we haven't tested and which can change fast with the wavelength. The mean index rises by 0.0001 from 656 to 486 nm, for an Abbe number of 7293.0, which doesn't count, since the crystal absorbs at or near those wavelengths.", "Sunlight (AM1.5G) offers 18.9 mA/cm² above the band gap of 1.83 eV, of which a film 500 nm thick on a mirror, with no reflection at its front, absorbs 6.0. With only the radiative loss of a perfect absorber with that gap, a film's efficiency would be 8.2%. That is as uncertain as the absorption near the edge.", "The shift exceeds the gap that it corrects, so the strength of the absorption near the edge is uncertain. Where that absorption is strong, the index is uncertain too, even at long wavelengths. In a magnet one shift for all transitions is crude, and those within an ion's own shell, which colour many such crystals, are missing.", "The remaining notes are on the crystal's structure and ground state.", "The magnetic order is undecided, since the lowest states are too close to rank with confidence."]}, "run_times": {"this_property": ["HSE06 single point with band energies (9 atoms, 32 k-points, bands at 5 k-points, spin-polarised): 52 s on 16 vCPUs (Intel Xeon).", "r²SCAN+rVV10 single point with independent-particle optics (9 atoms, 192 k-points, 96-point k-mesh for the optics, 91 bands, k·p interpolation between the k-points, spin-polarised): 65 s on 16 vCPUs (Intel Xeon).", "r²SCAN+rVV10 single point with independent-particle optics (9 atoms, 192 k-points, 1 k-point for the optics, 20 empty bands, spin-polarised): 47 s on 16 vCPUs (Intel Xeon).", "Together these used 44 vCPU-minutes."]}}